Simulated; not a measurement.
{"material": "amorphous SiO₂/largely crystalline HfO₂ with an oxide layer of 50% B and 50% Mg", "family": "dipole layers between amorphous silica and largely crystalline hafnia", "design": {"dopant": "Mg", "codopant": "B", "share": 50}, "added_cations_1e14_per_cm2": {"B": 3.63, "Mg": 3.63}, "method": "Learned potentials made this structure. NEP89 quenched the two films, and PET-MAD relaxed them, and then, with every mass set to 25 u, melted the middle of the stack at 5000 K, held it at 3200 K for 4.5 ps, cooled it to 1400 K in 9 ps and then to 100 K, and relaxed it. r²SCAN at 500 eV (PAW, Γ point, dipole correction) then relaxed it for up to 12 steps, towards 0.12 eV/Å. Atoms tagged 0 stayed where the potentials put them, and those tagged 2 moved as one body. The undoped stacks' and crystalline oxides' values were calculated beforehand in the DFT code, with the same PAW files. A threshold shift is the vacuum step of a blank, which is the same stack with a layer of HfO₂, less this stack's.", "check_against_measurements": "This method missed its check: for six elements, differences between mean shifts were 0.32 V off, where 0.25 was allowed and predicting no change gives 0.44. That supports a large change's direction, and not its size. The other quantities are unchecked.", "limits": "There is no silicon channel, gate metal or fixed charge, and the layer was put at the interface by hand. The potentials have no explicit long-range electrostatics. PET-MAD's energies favour large dipoles more than r²SCAN's do, so it probably exaggerates differences between layers. The slab's free faces can set its gap. The melt's height is fixed by an assumed volume for each oxide, which the added thickness mostly repeats.", "note": "This is one small glass. Its step scatters from glass to glass by 0.6 to 1.2 V, depending on the layer, so only the mean of many is a prediction. A state's shares are as the DFT code divides it among the atoms, and another division would give other shares.", "zero_of_the_shifts": "The blank only adds HfO₂ to HfO₂, which should shift nothing, yet its vacuum step lies 0.26 ± 0.05 V from that of the stack with no layer, for an unknown cause. So the zero of these shifts is unsure by about that much, and those from the blank were mostly more negative than the measured ones. This layer's mean shift is negative from the blank and positive from the stack with no layer, so the calculation doesn't show which way it moves a threshold.", "threshold_shift_of_all_cells_V": {"mean": -0.23, "standard_error": 0.079, "cells": 127, "mean_from_the_stack_with_no_layer": 0.039}, "r2SCAN": {"vacuum_step_hafnia_less_silica_eV": -1.912, "slab_gap_eV": 3.361, "highest_filled_state_shares": {"O": 0.95, "Si": 0.0, "Hf": 0.01, "B": 0.02, "Mg": 0.02}, "lowest_empty_state_shares": {"O": 0.4, "Si": 0.0, "Hf": 0.59, "B": 0.0, "Mg": 0.01}, "threshold_shift_V": 1.028, "largest_force_left_eV_per_angstrom": 0.104, "dopants": {"B": {"effective_coordination_number": 2.91, "oxygen_bond_angstrom": 1.377, "share_of_its_oxygens_on_Si": 0.25, "share_of_its_oxygens_on_Hf": 0.58}, "Mg": {"effective_coordination_number": 4.05, "oxygen_bond_angstrom": 2.042, "share_of_its_oxygens_on_Si": 0.17, "share_of_its_oxygens_on_Hf": 0.78}}, "Si_O_Si_bridges": 45, "oxygens_on_one_Si": 6, "O_O_bonds": 0}, "structure_from_the_learned_potentials": {"cell_angstrom": [10.5, 10.5, 28.0], "elements": "O Si O O O O Si O O O Si O O Si O O Si Si Si O O Si O O O Si Si O Si O O O Si O O Si Si O O Si O Si O Si O O O O Si Si O O Si O O Si O O Si O O O O O O O Si O O O Si O O O Hf O O O O O Hf O O Hf O O Hf O O O Hf O O O Hf O O O Hf O Hf O O O O O O O O O O O Hf O O Hf Hf Hf O O Hf O O Hf Hf Hf Hf Hf Hf Hf O O O Hf Hf Hf O O O O O O Hf O O O B O B O B Mg O O O Mg O Mg O Mg B O", "tags": "010010001011001101110100101100110100100110001000000100100001011101101111112212221112112212212112212111222112122222112122222121222111111121111212111111111111111111", "positions_angstrom": [[7.891, 5.193, 6.369], [9.338, 1.776, 10.425], [6.822, 0.282, 8.099], [1.609, 0.13, 8.049], [1.84, 1.595, 10.363], [0.536, 1.276, 5.928], [8.693, 3.921, 7.033], [8.406, 7.182, 8.07], [2.729, 9.314, 11.589], [0.491, 7.145, 7.963], [8.921, 4.593, 10.146], [7.823, 1.811, 9.899], [2.058, 3.404, 5.419], [9.74, 7.282, 9.009], [9.738, 6.028, 10.159], [6.99, 8.831, 9.938], [4.563, 2.6, 8.308], [4.14, 9.028, 10.894], [3.878, 4.461, 12.933], [7.426, 4.561, 10.704], [5.439, 8.671, 7.802], [9.504, 9.357, 11.391], [3.94, 5.146, 5.28], [1.858, 6.798, 5.69], [2.395, 5.626, 9.941], [4.308, 0.776, 5.979], [6.047, 5.371, 10.94], [0.229, 8.9, 12.323], [6.03, 9.64, 8.953], [7.02, 7.79, 5.896], [5.34, 8.895, 12.016], [3.702, 1.328, 12.47], [7.302, 1.797, 8.365], [9.747, 8.638, 9.925], [4.41, 7.724, 5.534], [0.564, 7.515, 6.366], [6.77, 8.338, 11.479], [9.622, 7.086, 5.738], [4.414, 2.258, 5.23], [3.154, 2.172, 11.158], [9.532, 0.5, 11.389], [1.221, 1.483, 8.852], [6.127, 2.892, 8.405], [3.434, 6.524, 6.016], [5.261, 4.607, 12.134], [3.928, 3.719, 7.353], [5.436, 10.142, 5.622], [4.317, 1.161, 7.571], [8.194, 6.815, 6.49], [3.628, 3.622, 5.764], [8.135, 2.38, 7.081], [2.982, 5.788, 13.047], [0.884, 2.815, 6.348], [3.536, 6.479, 7.626], [10.137, 1.448, 9.068], [1.424, 10.497, 6.428], [8.848, 4.271, 8.594], [2.868, 0.084, 5.691], [5.616, 8.594, 6.185], [9.708, 3.333, 10.912], [0.703, 9.109, 6.109], [6.631, 6.755, 11.52], [2.807, 3.578, 11.972], [4.765, 10.162, 9.872], [10.112, 3.799, 6.26], [4.1, 2.53, 9.883], [3.664, 6.286, 9.265], [1.507, 2.741, 7.864], [5.096, 5.496, 9.636], [8.417, 3.589, 17.012], [1.673, 9.404, 12.826], [3.962, 7.731, 9.975], [1.438, 1.32, 17.013], [0.294, 6.644, 16.078], [10.19, 0.707, 21.24], [8.442, 10.091, 20.953], [10.319, 0.99, 19.113], [6.69, 9.769, 22.765], [8.441, 7.367, 20.761], [8.438, 2.118, 20.754], [1.691, 6.6, 14.544], [8.256, 6.293, 16.987], [1.461, 4.218, 17.23], [4.939, 8.621, 22.342], [10.182, 6.164, 18.966], [7.404, 9.483, 15.673], [1.439, 8.623, 22.346], [1.438, 4.844, 20.956], [4.614, 9.152, 17.488], [4.939, 10.092, 20.951], [8.439, 3.368, 22.34], [8.854, 6.47, 14.014], [8.44, 4.842, 20.954], [10.134, 3.48, 18.75], [8.496, 7.376, 18.719], [3.19, 2.076, 22.71], [3.194, 7.327, 22.718], [6.468, 4.023, 15.296], [6.689, 5.956, 21.245], [5.084, 1.12, 17.018], [6.555, 10.248, 17.365], [3.224, 0.968, 18.945], [4.937, 4.844, 20.954], [6.686, 7.328, 22.713], [6.688, 2.076, 22.708], [3.282, 3.565, 18.904], [3.009, 6.008, 15.775], [4.936, 7.368, 20.758], [9.698, 9.726, 15.532], [4.937, 2.118, 20.754], [10.186, 2.075, 22.713], [1.439, 10.093, 20.953], [3.189, 0.707, 21.239], [1.436, 7.37, 20.764], [3.147, 6.585, 18.907], [8.461, 2.28, 18.655], [8.441, 8.62, 22.344], [10.48, 10.324, 17.349], [3.188, 9.769, 22.766], [1.436, 2.12, 20.756], [4.938, 3.368, 22.34], [10.191, 9.767, 22.769], [10.187, 7.325, 22.722], [10.073, 4.94, 17.066], [10.189, 5.958, 21.248], [1.439, 2.544, 18.644], [1.438, 3.371, 22.342], [6.691, 0.705, 21.238], [3.188, 5.959, 21.246], [5.082, 7.557, 18.625], [5.169, 6.195, 17.209], [6.605, 3.475, 18.721], [6.587, 0.95, 19.142], [3.279, 5.119, 17.455], [6.729, 4.873, 17.285], [4.898, 2.302, 18.651], [6.688, 4.517, 22.768], [6.737, 6.16, 19.151], [1.766, 9.25, 17.431], [4.699, 3.723, 16.731], [6.884, 8.664, 18.571], [10.188, 4.516, 22.77], [3.193, 0.105, 16.876], [3.187, 4.517, 22.77], [2.073, 8.436, 14.042], [8.14, 8.879, 12.151], [9.72, 5.469, 14.056], [3.446, 0.639, 14.882], [5.128, 3.784, 15.375], [8.273, 1.1, 14.783], [8.442, 10.376, 15.265], [8.236, 2.988, 15.079], [8.452, 0.703, 17.428], [4.221, 3.739, 14.359], [9.636, 4.4, 14.978], [9.014, 7.731, 15.431], [0.419, 5.503, 13.281], [1.219, 7.695, 18.692], [1.691, 0.443, 13.318], [1.549, 5.25, 11.601], [2.993, 0.848, 13.623], [9.89, 8.73, 18.4]]}, "structure_after_r2SCAN": {"cell_angstrom": [10.5, 10.5, 28.0], "elements": "O Si O O O O Si O O O Si O O Si O O Si Si Si O O Si O O O Si Si O Si O O O Si O O Si Si O O Si O Si O Si O O O O Si Si O O Si O O Si O O Si O O O O O O O Si O O O Si O O O Hf O O O O O Hf O O Hf O O Hf O O O Hf O O O Hf O O O Hf O Hf O O O O O O O O O O O Hf O O Hf Hf Hf O O Hf O O Hf Hf Hf Hf Hf Hf Hf O O O Hf Hf Hf O O O O O O Hf O O O B O B O B Mg O O O Mg O Mg O Mg B O", "tags": "010010001011001101110100101100110100100110001000000100100001011101101111112212221112112212212112212111222112122222112122222121222111111121111212111111111111111111", "positions_angstrom": [[7.891, 5.193, 6.369], [9.339, 1.787, 10.406], [6.822, 0.282, 8.099], [1.609, 0.13, 8.049], [1.83, 1.609, 10.347], [0.536, 1.276, 5.928], [8.693, 3.921, 7.033], [8.406, 7.182, 8.07], [2.675, 9.43, 11.434], [0.491, 7.145, 7.963], [8.97, 4.601, 10.133], [7.824, 1.84, 9.897], [2.058, 3.404, 5.419], [9.74, 7.282, 9.009], [9.813, 6.017, 10.128], [6.978, 8.844, 9.957], [4.563, 2.6, 8.308], [4.113, 9.058, 10.844], [3.874, 4.526, 12.745], [7.497, 4.635, 10.724], [5.439, 8.671, 7.802], [9.479, 9.375, 11.387], [3.94, 5.146, 5.28], [1.858, 6.798, 5.69], [2.508, 5.526, 9.849], [4.308, 0.776, 5.979], [6.103, 5.428, 10.879], [0.228, 8.975, 12.322], [6.03, 9.64, 8.953], [7.02, 7.79, 5.896], [5.286, 8.934, 11.999], [3.797, 1.374, 12.316], [7.302, 1.797, 8.365], [9.72, 8.627, 9.94], [4.41, 7.724, 5.534], [0.564, 7.515, 6.366], [6.734, 8.381, 11.502], [9.622, 7.086, 5.738], [4.414, 2.258, 5.23], [3.142, 2.22, 11.086], [9.521, 0.508, 11.361], [1.221, 1.483, 8.852], [6.127, 2.892, 8.405], [3.434, 6.524, 6.016], [5.26, 4.577, 11.96], [3.928, 3.719, 7.353], [5.436, 10.142, 5.622], [4.317, 1.161, 7.571], [8.194, 6.815, 6.49], [3.628, 3.622, 5.764], [8.135, 2.38, 7.081], [3.053, 5.899, 12.782], [0.884, 2.815, 6.348], [3.536, 6.479, 7.626], [10.131, 1.449, 9.049], [1.424, 10.497, 6.428], [8.848, 4.271, 8.594], [2.868, 0.084, 5.691], [5.616, 8.594, 6.185], [9.739, 3.335, 10.895], [0.703, 9.109, 6.109], [6.6, 6.797, 11.558], [2.757, 3.597, 11.912], [4.759, 10.178, 9.833], [10.112, 3.799, 6.26], [4.091, 2.584, 9.85], [3.734, 6.287, 9.228], [1.507, 2.741, 7.864], [5.224, 5.593, 9.536], [8.529, 3.732, 16.62], [1.68, 9.563, 12.708], [3.936, 7.727, 9.982], [1.574, 1.457, 16.636], [0.375, 6.805, 15.706], [10.342, 0.891, 20.827], [8.594, 10.275, 20.54], [10.444, 1.155, 18.699], [6.842, 9.953, 22.352], [8.593, 7.551, 20.348], [8.589, 2.302, 20.341], [1.809, 6.773, 14.239], [8.384, 6.441, 16.588], [1.599, 4.363, 16.834], [5.091, 8.805, 21.929], [10.33, 6.328, 18.563], [7.525, 9.66, 15.257], [1.59, 8.807, 21.933], [1.59, 5.028, 20.543], [4.764, 9.294, 17.121], [5.091, 10.276, 20.538], [8.59, 3.552, 21.927], [8.864, 6.554, 13.662], [8.592, 5.026, 20.54], [10.259, 3.643, 18.344], [8.642, 7.528, 18.307], [3.342, 2.26, 22.296], [3.346, 7.511, 22.305], [6.544, 4.092, 14.923], [6.841, 6.14, 20.832], [5.229, 1.281, 16.64], [6.69, 10.404, 16.957], [3.375, 1.123, 18.574], [5.089, 5.028, 20.541], [6.838, 7.512, 22.3], [6.84, 2.26, 22.294], [3.396, 3.714, 18.55], [3.12, 6.188, 15.466], [5.087, 7.552, 20.345], [9.822, 9.871, 15.132], [5.089, 2.302, 20.34], [10.338, 2.259, 22.299], [1.59, 10.277, 20.54], [3.341, 0.891, 20.826], [1.588, 7.554, 20.35], [3.303, 6.74, 18.535], [8.592, 2.431, 18.246], [8.592, 8.804, 21.931], [10.605, 10.48, 16.94], [3.34, 9.953, 22.353], [1.588, 2.304, 20.343], [5.09, 3.552, 21.926], [10.343, 9.951, 22.356], [10.338, 7.509, 22.309], [10.199, 5.078, 16.671], [10.34, 6.142, 20.834], [1.562, 2.708, 18.238], [1.589, 3.555, 21.929], [6.843, 0.889, 20.825], [3.34, 6.143, 20.833], [5.242, 7.697, 18.22], [5.307, 6.339, 16.813], [6.751, 3.642, 18.359], [6.748, 1.111, 18.728], [3.409, 5.266, 17.112], [6.87, 5.022, 16.907], [5.043, 2.477, 18.255], [6.84, 4.701, 22.354], [6.888, 6.314, 18.742], [1.886, 9.383, 17.099], [4.851, 3.863, 16.456], [7.038, 8.806, 18.128], [10.34, 4.7, 22.356], [3.326, 0.214, 16.592], [3.339, 4.701, 22.356], [2.208, 8.638, 13.904], [8.111, 8.936, 12.169], [9.787, 5.612, 13.722], [3.569, 0.695, 14.647], [5.217, 3.876, 15.084], [8.435, 1.254, 14.346], [8.579, 10.539, 14.847], [8.334, 3.126, 14.668], [8.587, 0.87, 17.0], [4.213, 3.824, 14.176], [9.747, 4.527, 14.625], [9.064, 7.895, 14.994], [0.494, 5.701, 12.997], [1.33, 7.842, 18.289], [1.727, 0.613, 13.161], [1.539, 5.254, 11.408], [3.067, 0.935, 13.433], [10.001, 8.903, 17.994]]}, "run_times": ["melt and quench of 2 cells with the learned potential PET-MAD, 64 runs (162 atoms): 2,674 to 4,575 s each on 4 vCPUs (AMD EPYC, Intel Xeon).", "r²SCAN relaxation, 128 runs (162 atoms): 99 to 1,332 s each on 16 vCPUs (AMD EPYC, Intel Xeon).", "HSE06 single point, 4 runs (162 atoms): 365 to 832 s each on 16 vCPUs (AMD EPYC, Intel Xeon)."]}